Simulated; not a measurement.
{"formula": "RbLiCeBr6", "space_group": "P-31c", "property": "Bader charges", "method": {"name": "r²SCAN+rVV10, with Bader's analysis of the density", "program": "our DFT code", "known_error": "In our tests on over 100 crystals, our DFT code's and VASP's mean charges of an element differed by 0.01 e in the median, and by about 0.3 e at most, in perchlorates, where our DFT code's match a calculation with all the electrons."}, "notes": ["A Bader charge is not an oxidation state: in a salt it's usually smaller, and in an alloy it also counts how the atoms share the space.", "Our own script averages the atoms' charges, and gives any maximum of the density on a bond between two like atoms of a non-metal or metalloid to those atoms.", "The remaining notes are on the crystal's structure and ground state.", "r²SCAN leaves the 4f electron of trivalent Ce at the Fermi level, which can make an insulator a metal. A partly filled 4f shell has several states in r²SCAN, and a calculation can end in one that is up to 0.1 eV per atom above the lowest.", "The gap of a halide in r²SCAN+rVV10 is typically 25 to 35% too narrow, by our tests."], "caution": "The crystal's structure or ground state is in some doubt; see the notes after the results.", "values": {"mean_charges_e": {"Rb": 0.86, "Li": 0.91, "Ce": 2.06, "Br": -0.64}, "mean_basin_volumes_Å3": {"Rb": 29.5, "Li": 3.9, "Ce": 18.8, "Br": 42.7}}, "structure": {"cell": {"a": 7.118, "c": 14.715}, "sites": [["Rb", "2b", 0, 0, 0], ["Li", "2c", "1/3", "2/3", 0.25], ["Ce", "2d", "2/3", "1/3", 0.25], ["Br", "12i", 0.0051, 0.3741, 0.141]], "relaxed_in": "r²SCAN+rVV10", "starting_structure": "a calculated one from the Alexandria database"}, "ground_state": {"method": "r²SCAN+rVV10", "program": "our DFT code", "energy_above_hull_meV_per_atom": 32, "magnetic_order": "none"}, "notes_on_the_results": {"notes": ["The basins leave out 5% of the cell, where the density is under 0.001 electrons per bohr³.", "The remaining notes are on the crystal's structure and ground state.", "Its Ce comes out tetravalent, with no moment, which is doubtful in a compound without N, O, F or Cl: in our tests Ce was trivalent in all 30 such compounds that had a gap and a measured structure, though most of their formulas ask for that. So the real crystal, if it exists, may have moments on Ce, and then a narrower gap or none, whatever the method's usual error."]}, "run_times": {"this_property": ["Our DFT code, r²SCAN+rVV10 single point with Bader charges (18 atoms, 75 k-points): 33 s on 16 vCPUs (Intel Xeon)."]}}